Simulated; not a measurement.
{"formula": "HgCd2O3", "space_group": "R-3m", "property": "point defect", "of": {"defect": "Hg on Cd's site"}, "method": {"name": "HSE06 supercell at one k-point, with the atoms held where r²SCAN left them after a search in PBEsol, and corrected for its size", "program": "VASP 6.6.1, with our DFT code for the band gap and the permittivities, and pydefect 0.10.1 for the correction", "known_error": "This sort of defect wasn't checked systematically, but donors' levels deeper than 0.1 eV were 0.3 eV from measured ones on average, and anion vacancies' 0.5 eV; it binds localised holes less deeply than our study in r²SCAN, by up to 2 eV in the widest gaps."}, "notes": ["Charges from +2 to −2 were calculated, in a supercell of 54 atoms whose images lie 10.3 Å apart. There, at one mean-value k-point, away from Γ, VASP relaxed 17 defect structures with PBEsol, and then, with r²SCAN, the best at each charge that the defect held. A relaxation stops, often at its first step in the second functional, once it is predicted to gain under 4 meV more in the first or 8 meV in the second, and that gain is counted. One that runs out of steps may have up to 50 meV left. The size correction (after Kumagai and Oba) uses a static permittivity of 11.8 to 12.6 by axis.", "An electron that might trap itself beside it wasn't sought. Only the nearest neighbours are listed, so longer bonds may be left out.", "The remaining notes are on the crystal's structure and ground state.", "The gap of an oxide of Zn, Cd, In or tetravalent Sn in r²SCAN is often half the real one."], "structure": {"cell": {"a": 3.42, "c": 26.827}, "sites": [["Hg", "3a", 0, 0, 0], ["Cd", "6c", 0, 0, 0.2161], ["O", "3b", 0, 0, 0.5], ["O", "6c", 0, 0, 0.0736]], "relaxed_in": "r²SCAN", "starting_structure": "a calculated one from the Alexandria database"}, "values": {"host_band_gap_eV": 1.31, "stable_charges": [1, 0], "transition_levels": [{"charges": "+1/0", "above_valence_band_eV": 0.25, "below_conduction_band_eV": 1.06}]}, "ground_state": {"method": "r²SCAN", "program": "our DFT code", "energy_above_hull_meV_per_atom": 7, "magnetic_order": "none"}, "notes_on_the_results": {"notes": ["VASP then ran HSE06 on three of the defect's structures and on the perfect cell, with the atoms held. Those are the states that were stable in r²SCAN or might become so, and the hybrid hasn't tested any other charge. The valence-band top is the perfect cell's highest level, moved by r²SCAN's step from its k-point to the true top, and the gap of 1.3 eV is HSE06's by our DFT code. These values leave out spin–orbit coupling, which widens the ground state's gap by 0.03 eV.", "As the Fermi level rises through the gap, the defect's charge goes from +1 to 0. (+1/0) lies 0.25 eV above the valence-band top and 1.06 eV below the conduction-band bottom. No negative state was found to be stable in the gap.", "Counting from the valence-band top, the study from r²SCAN's energies, in the same gap, has (+1/0) at 0.29 eV. That study's energy at a charge of +1 isn't plain r²SCAN's, whose self-interaction tends to spread a carrier. The trapped hole's energy is taken from its orbital, as calculated in the same structure without that carrier.", "At a charge of 0, it has 6 O at 2.34 to 2.44 Å, where Cd had 6 O at 2.30 to 2.38 Å. At a charge of +1, with one unpaired electron and 85% of the atoms' spin on four O and one Hg, it has 6 O at 2.19 to 2.51 Å, where Cd had 6 O at 2.30 to 2.38 Å."]}, "run_times": {"this_property": ["Our DFT code, r²SCAN single point (6 atoms, 98 k-points): 15 s on 4 vCPUs (Intel Xeon).", "Our DFT code, HSE06 single point with band energies, 2 runs (6 atoms, 169 k-points): 24 s (bands at 1 k-point) and 40 s (bands at 3 k-points) on 16 vCPUs (AMD EPYC).", "Our DFT code, r²SCAN single point with band energies (6 atoms, 432 k-points, bands at 4 k-points): 6 s on 4 vCPUs (AMD EPYC).", "Our DFT code, r²SCAN DFPT Γ-point phonons, permittivity and Born charges with their ground state (6 atoms, 512 k-points, 1,352-point k-mesh for the density and further k-points of its own for the field's response): 15 min on 4 vCPUs (Intel Xeon Platinum 8488C).", "pydefect, finite-size charge corrections, 21 runs: 2 to 4 s each on 4 vCPUs, summing to 50 s.", "Its runs, timed or not, include those on the perfect crystal, and the semilocal search for the defect's structures."]}}